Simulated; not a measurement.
{"material": "amorphous SiO₂/largely crystalline HfO₂ with an oxide layer of 75% Be and 25% Ce", "family": "dipole layers between amorphous silica and largely crystalline hafnia", "design": {"dopant": "Be", "codopant": "Ce", "share": 25}, "added_cations_1e14_per_cm2": {"Be": 5.44, "Ce": 1.81}, "method": "Learned potentials made this structure. NEP89 quenched the two films, and PET-MAD relaxed them, and then, with every mass set to 25 u, melted the middle of the stack at 5000 K, held it at 3200 K for 4.5 ps, cooled it to 1400 K in 9 ps and then to 100 K, and relaxed it. r²SCAN at 500 eV (PAW, Γ point, dipole correction) then relaxed it for up to 12 steps, towards 0.12 eV/Å. Atoms tagged 0 stayed where the potentials put them, and those tagged 2 moved as one body. The undoped stacks' and crystalline oxides' values were calculated beforehand in the DFT code, with the same PAW files. A threshold shift is the vacuum step of a blank, which is the same stack with a layer of HfO₂, less this stack's.", "check_against_measurements": "This method missed its check: for six elements, differences between mean shifts were 0.32 V off, where 0.25 was allowed and predicting no change gives 0.44. That supports a large change's direction, and not its size. The other quantities are unchecked. No measured shift was compared for Be. No measured shift was compared for Ce.", "limits": "There is no silicon channel, gate metal or fixed charge, and the layer was put at the interface by hand. The potentials have no explicit long-range electrostatics. PET-MAD's energies favour large dipoles more than r²SCAN's do, so it probably exaggerates differences between layers. The slab's free faces can set its gap. The melt's height is fixed by an assumed volume for each oxide, which the added thickness mostly repeats.", "note": "This is one small glass. Its step scatters from glass to glass by 0.6 to 1.2 V, depending on the layer, so only the mean of many is a prediction. A state's shares are as the DFT code divides it among the atoms, and another division would give other shares.", "zero_of_the_shifts": "The blank only adds HfO₂ to HfO₂, which should shift nothing, yet its vacuum step lies 0.26 ± 0.05 V from that of the stack with no layer, for an unknown cause. So the zero of these shifts is unsure by about that much, and those from the blank were mostly more negative than the measured ones. This layer's mean shift is negative from the blank and positive from the stack with no layer, so the calculation doesn't show which way it moves a threshold.", "threshold_shift_of_all_cells_V": {"mean": -0.1, "standard_error": 0.067, "cells": 124, "mean_from_the_stack_with_no_layer": 0.153}, "r2SCAN": {"vacuum_step_hafnia_less_silica_eV": -2.228, "slab_gap_eV": 0.934, "highest_filled_state_shares": {"O": 0.95, "Si": 0.03, "Hf": 0.01, "Be": 0.0, "Ce": 0.01}, "lowest_empty_state_shares": {"O": 0.04, "Si": 0.0, "Hf": 0.0, "Be": 0.0, "Ce": 0.96}, "threshold_shift_V": 0.813, "largest_force_left_eV_per_angstrom": 0.09, "dopants": {"Be": {"effective_coordination_number": 3.19, "oxygen_bond_angstrom": 1.588, "share_of_its_oxygens_on_Si": 0.63, "share_of_its_oxygens_on_Hf": 0.42}, "Ce": {"effective_coordination_number": 4.94, "oxygen_bond_angstrom": 2.221, "share_of_its_oxygens_on_Si": 0.64, "share_of_its_oxygens_on_Hf": 0.36}}, "Si_O_Si_bridges": 38, "oxygens_on_one_Si": 20, "O_O_bonds": 0}, "structure_from_the_learned_potentials": {"cell_angstrom": [10.5, 10.5, 28.0], "elements": "O O O O O Si Si O Si Si Si O Si Si O O O Si O Si Si O O Si Si Si O O O O O Si O O O O O O O O Si O O O Si O O O O O O O O Si O O O Si Si O Si Si Si O Si O Si O O O O O Hf O O O Hf O Hf O O O O O O O Hf O O O Hf Hf O O O O Hf O O O O O O Hf Hf O Hf O Hf O O Hf O O Hf Hf O O Hf O Hf O Hf O Hf O Hf O O Hf O Hf O O Hf O O O O O O O Hf Hf Be O O Ce O O O O Be O O Be Be Be Be O Ce O", "tags": "101011000000111100101101001100010011001110100001010111001011010010110110211222221212112212212221212111111112222111222112211211122212121221211211111111111111111111", "positions_angstrom": [[9.347, 4.457, 10.4], [6.463, 9.793, 5.259], [7.692, 5.188, 12.388], [7.145, 3.904, 5.64], [3.594, 4.32, 13.082], [9.455, 0.656, 9.065], [5.062, 9.721, 6.097], [4.737, 3.018, 6.183], [2.286, 0.317, 6.176], [1.471, 7.931, 7.445], [6.609, 5.971, 8.532], [3.157, 4.156, 7.913], [3.854, 5.934, 13.128], [8.562, 3.914, 11.712], [1.473, 8.267, 9.014], [4.177, 6.246, 14.69], [5.326, 6.929, 8.158], [5.747, 4.28, 6.374], [5.194, 6.156, 12.23], [3.699, 2.698, 7.373], [0.723, 8.751, 10.351], [4.794, 2.728, 11.266], [3.79, 0.089, 5.54], [4.441, 2.965, 12.893], [8.681, 3.822, 6.208], [6.807, 9.943, 8.526], [10.096, 9.856, 9.854], [4.126, 4.253, 17.05], [4.597, 8.189, 5.987], [6.177, 4.528, 7.925], [0.676, 4.201, 8.552], [3.922, 1.972, 10.1], [8.748, 3.639, 7.827], [8.982, 10.395, 5.32], [9.451, 3.552, 13.048], [6.794, 6.015, 10.118], [1.889, 9.407, 6.888], [8.011, 6.479, 7.811], [9.927, 2.066, 9.702], [7.822, 0.601, 9.074], [2.164, 4.143, 9.212], [4.516, 2.015, 8.592], [2.852, 9.691, 15.167], [9.978, 0.842, 7.536], [9.97, 1.032, 5.92], [5.452, 10.163, 7.636], [8.366, 7.775, 5.497], [2.464, 2.698, 9.995], [2.732, 6.909, 7.193], [1.55, 9.32, 11.65], [0.962, 0.732, 5.312], [7.862, 0.308, 14.152], [3.971, 0.403, 10.543], [9.75, 7.589, 14.683], [9.45, 2.54, 5.561], [2.49, 1.681, 7.05], [7.312, 7.767, 12.146], [7.912, 9.303, 5.838], [5.258, 10.04, 11.084], [6.122, 9.34, 9.869], [9.066, 6.73, 6.552], [6.706, 6.366, 11.702], [4.341, 6.862, 6.848], [4.889, 5.607, 5.943], [8.008, 1.021, 15.548], [9.337, 5.275, 5.87], [9.776, 3.577, 9.097], [0.549, 7.243, 11.041], [0.046, 7.358, 6.882], [2.439, 5.336, 10.191], [7.641, 2.699, 11.333], [7.828, 9.237, 7.472], [9.311, 9.517, 21.201], [9.022, 5.996, 19.072], [6.054, 7.935, 16.864], [10.424, 0.767, 20.922], [6.643, 7.766, 22.292], [5.491, 2.516, 22.731], [4.052, 2.515, 21.212], [2.683, 9.508, 22.674], [0.131, 8.03, 13.47], [0.239, 6.017, 22.737], [3.598, 7.605, 16.915], [5.492, 6.02, 22.731], [0.474, 1.28, 13.838], [3.55, 1.725, 13.403], [6.644, 4.267, 22.297], [2.682, 6.011, 22.685], [3.42, 9.476, 18.96], [10.425, 4.265, 20.925], [9.309, 2.517, 21.204], [2.558, 7.595, 18.611], [2.646, 0.765, 20.726], [5.172, 4.265, 20.916], [2.683, 2.507, 22.69], [0.166, 8.036, 15.981], [9.31, 6.017, 21.2], [3.891, 2.545, 19.046], [0.24, 2.514, 22.741], [9.549, 4.24, 17.345], [9.157, 2.452, 19.028], [6.578, 2.485, 18.853], [9.597, 5.994, 15.204], [4.42, 9.44, 16.344], [10.167, 6.245, 17.302], [0.608, 7.867, 18.432], [6.751, 9.324, 13.306], [5.173, 7.763, 20.906], [4.054, 6.013, 21.211], [2.649, 7.753, 20.726], [7.93, 2.52, 22.669], [7.213, 7.736, 18.677], [6.678, 1.212, 16.516], [3.724, 6.013, 19.15], [1.392, 7.762, 22.311], [1.39, 4.262, 22.317], [7.899, 4.267, 20.712], [1.343, 2.76, 18.33], [5.048, 6.116, 16.466], [7.899, 0.771, 20.712], [6.64, 0.767, 22.295], [9.099, 9.657, 19.102], [10.204, 9.382, 17.407], [7.931, 9.517, 22.662], [2.731, 4.267, 18.566], [8.832, 2.392, 15.174], [7.692, 0.679, 18.588], [2.647, 4.254, 20.733], [0.241, 9.514, 22.738], [4.056, 9.513, 21.203], [4.07, 0.882, 17.103], [1.392, 0.763, 22.313], [6.45, 5.866, 18.419], [10.427, 7.767, 20.917], [7.8, 4.269, 18.536], [5.492, 9.517, 22.725], [7.931, 6.02, 22.664], [1.537, 5.644, 17.755], [7.902, 7.764, 20.71], [6.483, 9.66, 18.751], [8.855, 0.288, 16.769], [5.17, 0.767, 20.91], [5.305, 2.553, 17.338], [2.629, 0.876, 18.572], [9.854, 2.29, 13.884], [6.807, 6.142, 15.376], [6.773, 3.892, 16.689], [2.12, 0.137, 13.485], [8.229, 8.213, 14.697], [1.188, 0.088, 17.572], [4.884, 9.046, 12.266], [2.507, 6.686, 12.509], [6.555, 2.04, 12.113], [8.521, 7.694, 17.199], [5.592, 9.405, 14.852], [1.821, 6.29, 11.107], [10.312, 3.052, 18.148], [1.199, 7.806, 12.444], [7.39, 7.602, 15.912], [6.35, 0.469, 11.928], [7.871, 4.423, 14.752], [5.981, 2.913, 13.457]]}, "structure_after_r2SCAN": {"cell_angstrom": [10.5, 10.5, 28.0], "elements": "O O O O O Si Si O Si Si Si O Si Si O O O Si O Si Si O O Si Si Si O O O O O Si O O O O O O O O Si O O O Si O O O O O O O O Si O O O Si Si O Si Si Si O Si O Si O O O O O Hf O O O Hf O Hf O O O O O O O Hf O O O Hf Hf O O O O Hf O O O O O O Hf Hf O Hf O Hf O O Hf O O Hf Hf O O Hf O Hf O Hf O Hf O Hf O O Hf O Hf O O Hf O O O O O O O Hf Hf Be O O Ce O O O O Be O O Be Be Be Be O Ce O", "tags": "101011000000111100101101001100010011001110100001010111001011010010110110211222221212112212212221212111111112222111222112211211122212121221211211111111111111111111", "positions_angstrom": [[9.283, 4.447, 10.409], [6.463, 9.793, 5.259], [7.526, 5.214, 12.367], [7.145, 3.904, 5.64], [3.382, 4.323, 12.958], [9.418, 0.678, 9.045], [5.062, 9.721, 6.097], [4.737, 3.018, 6.183], [2.286, 0.317, 6.176], [1.471, 7.931, 7.445], [6.609, 5.971, 8.532], [3.157, 4.156, 7.913], [3.65, 5.936, 13.034], [8.384, 3.932, 11.664], [1.468, 8.296, 9.017], [3.909, 6.233, 14.604], [5.326, 6.929, 8.158], [5.747, 4.28, 6.374], [5.022, 6.143, 12.175], [3.699, 2.698, 7.373], [0.632, 8.756, 10.308], [4.707, 2.652, 11.282], [3.79, 0.089, 5.54], [4.247, 2.972, 12.882], [8.681, 3.822, 6.208], [6.807, 9.943, 8.526], [10.016, 9.856, 9.816], [3.489, 4.299, 16.948], [4.597, 8.189, 5.987], [6.177, 4.528, 7.925], [0.676, 4.201, 8.552], [3.848, 1.942, 10.06], [8.748, 3.639, 7.827], [8.982, 10.395, 5.32], [9.169, 3.521, 13.048], [6.741, 6.023, 10.119], [1.889, 9.407, 6.888], [8.011, 6.479, 7.811], [9.905, 2.074, 9.71], [7.787, 0.629, 9.064], [2.16, 4.167, 9.198], [4.516, 2.015, 8.592], [2.524, 9.65, 15.139], [9.978, 0.842, 7.536], [9.97, 1.032, 5.92], [5.452, 10.163, 7.636], [8.366, 7.775, 5.497], [2.428, 2.72, 9.989], [2.732, 6.909, 7.193], [1.373, 9.307, 11.666], [0.962, 0.732, 5.312], [7.538, 0.415, 14.082], [3.834, 0.364, 10.435], [9.402, 7.614, 14.578], [9.45, 2.54, 5.561], [2.49, 1.681, 7.05], [7.114, 7.804, 12.145], [7.912, 9.303, 5.838], [5.119, 10.011, 10.988], [6.085, 9.331, 9.848], [9.066, 6.73, 6.552], [6.544, 6.402, 11.679], [4.341, 6.862, 6.848], [4.889, 5.607, 5.943], [7.559, 1.126, 15.481], [9.337, 5.275, 5.87], [9.765, 3.587, 9.1], [0.4, 7.242, 10.957], [0.046, 7.358, 6.882], [2.402, 5.379, 10.163], [7.416, 2.78, 11.222], [7.828, 9.237, 7.472], [8.592, 9.555, 21.089], [8.423, 6.033, 18.976], [5.666, 7.931, 16.648], [9.705, 0.805, 20.81], [5.924, 7.805, 22.18], [4.772, 2.555, 22.619], [3.333, 2.553, 21.1], [1.964, 9.547, 22.562], [-0.157, 7.96, 13.385], [-0.48, 6.056, 22.625], [3.259, 7.605, 16.914], [4.773, 6.058, 22.619], [0.175, 1.295, 13.866], [3.36, 1.752, 13.422], [5.925, 4.306, 22.185], [1.963, 6.05, 22.573], [2.8, 9.521, 18.89], [9.706, 4.303, 20.813], [8.59, 2.555, 21.092], [2.002, 7.615, 18.462], [1.927, 0.804, 20.614], [4.453, 4.303, 20.803], [1.964, 2.546, 22.578], [-0.27, 8.113, 15.91], [8.591, 6.055, 21.088], [3.23, 2.589, 18.928], [-0.479, 2.552, 22.629], [8.875, 4.31, 17.221], [8.491, 2.499, 18.895], [5.919, 2.573, 18.735], [9.197, 6.035, 15.11], [4.109, 9.442, 16.327], [9.613, 6.281, 17.221], [0.027, 7.921, 18.38], [6.459, 9.379, 13.283], [4.454, 7.801, 20.794], [3.336, 6.051, 21.099], [1.93, 7.791, 20.614], [7.212, 2.559, 22.557], [6.683, 7.916, 18.523], [6.204, 1.446, 16.372], [3.063, 6.018, 19.076], [0.673, 7.8, 22.198], [0.671, 4.3, 22.205], [7.18, 4.305, 20.6], [0.668, 2.846, 18.183], [4.714, 6.054, 16.395], [7.18, 0.809, 20.6], [5.921, 0.806, 22.183], [8.324, 9.604, 18.979], [9.624, 9.393, 17.339], [7.212, 9.556, 22.55], [2.08, 4.3, 18.43], [8.498, 2.442, 15.196], [7.052, 0.788, 18.447], [1.928, 4.293, 20.621], [-0.478, 9.553, 22.626], [3.337, 9.552, 21.091], [3.542, 0.9, 17.013], [0.673, 0.801, 22.201], [5.876, 6.024, 18.37], [9.708, 7.806, 20.804], [7.142, 4.372, 18.435], [4.773, 9.555, 22.612], [7.212, 6.059, 22.552], [0.985, 5.744, 17.585], [7.182, 7.803, 20.597], [5.761, 9.777, 18.385], [8.271, 0.323, 16.733], [4.451, 0.805, 20.798], [4.665, 2.629, 17.21], [2.052, 0.886, 18.438], [9.538, 2.289, 13.923], [6.515, 6.169, 15.26], [6.041, 4.118, 16.604], [1.847, 0.184, 13.497], [7.897, 8.29, 14.614], [0.561, 0.16, 17.479], [4.705, 9.019, 12.158], [2.313, 6.708, 12.451], [6.287, 2.086, 11.919], [8.05, 7.742, 17.089], [5.258, 9.582, 14.805], [1.696, 6.327, 11.026], [9.646, 3.094, 17.998], [0.975, 7.783, 12.405], [7.02, 7.622, 15.776], [6.142, 0.495, 11.856], [7.494, 4.43, 14.649], [5.787, 3.005, 13.452]]}, "run_times": ["melt and quench of 2 cells with the learned potential PET-MAD, 64 runs (162 atoms): 1,854 to 4,591 s each on 4 vCPUs (AMD EPYC, Intel Xeon).", "r²SCAN relaxation, 128 runs (162 atoms): 320 to 6,192 s each on 16 vCPUs (AMD EPYC, Intel Xeon).", "HSE06 single point, 4 runs (162 atoms): 455 to 1,738 s each on 16 vCPUs (AMD EPYC, Intel Xeon)."]}